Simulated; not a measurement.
{"title": "A matched pair for the selective deposition of Mo: Mo(NMe₂)₄, with Hacac as the inhibitor, on Mo(110) and on Si₃N₄", "precursor": "Mo(NMe₂)₄ [tetrakis(dimethylamido)molybdenum]", "inhibitor": "Hacac [acetylacetone (enol)]", "co-reactant": "H₂ [hydrogen]", "series": ["Selective deposition: each precursor, after Hacac [acetylacetone (enol)], on two surfaces. The first is bare Mo(110), and the second is amorphous Si₃N₄ with 4.3 NH₂ and 4.3 NH per nm²", "Selective deposition: Mo(NMe₂)₄ [tetrakis(dimethylamido)molybdenum], after each inhibitor, on two surfaces. The first is bare Mo(110), and the second is amorphous Si₃N₄ with 4.3 NH₂ and 4.3 NH per nm²"], "method": "Plane-wave PAW DFT, on periodic slabs. Learned potentials quenched any glass and proposed the poses and paths, and r²SCAN+rVV10 refined the lowest, so it gives the structures, bond lengths and charges. The other functionals' energies are single points on those structures, with hybrids only where the slab has a gap. A lower pose or path may exist, and only a few sorts of first reaction were searched. On a layer those were up to three sorts at what is left of the surface, and one attack on the inhibitor.", "known_errors": "Such calculations failed our test of whether they predict a measured selectivity. A kinetic rule, which we fixed beforehand, turned their energies into a call of growth on one surface, on the other, or with no selectivity. It was right for 22 of 50 published cases (44%), where always saying “no selectivity” is right for 25. Of the 25 selective cases it got 6 and had 3 backwards, and it called 9 of the other 25 selective. Where all the functionals agreed it was right for 19 of 38. On 24 further cases it got 11, as does that same guess. This tests the slabs, the energies and that rule together, and says nothing of any one energy's accuracy. The simpler comparisons of rates that are given here weren't tested themselves, and neither they nor the methods' agreement should be read as a forecast of whether or where a film grows. Each surface is one small, ideal patch, which is taken to stay as it is. A rate is that of the most reactive site that was found, however scarce, so a face with few such sites can seem as reactive as one with many. Steps, grain boundaries, dirt, later reactions, the precursor's decomposition in the gas and the growth of nuclei are left out, so a ratio of first steps' rates isn't a film's selectivity. This method's transition states missed our check against measurements: r²SCAN+rVV10 put 18 of 19, mostly of small molecules on silicon and metals, lower against the gas than experiments do, and was off by 0.38 eV on average (76% of their mean size, or 3.7 decades in a rate at 250 °C), and rev-vdW-DF2 by 0.30 eV (59%). A second check judged r²SCAN+rVV10's mean errors by pass marks that we fixed beforehand. Its measurements are mostly of small molecules, and its desorptions mostly of weakly bound ones, near 200 K. The 55 free-energy barriers to desorption from metals were 22% off, mostly too high, which passes, but is no better than guessing one value for all (rev-vdW-DF2 was 30% off, mostly too low, and misses). Without Au and Ag r²SCAN+rVV10's error is 32%, which would miss. The 31 on bare oxides and graphite were 18% off, which passes (rev-vdW-DF2 was 29% off, and misses). The 20 prefactors of desorption were 1.5 decades off, mostly too high, which only just passes, but is no better than guessing one value for all. The 16 free-energy barriers to a first reaction on metals were 26% off, mostly too low, which misses (rev-vdW-DF2 was 26% off, mostly too low, and misses). The 14 free-energy barriers to a layer's decomposition on metals were 51% off, mostly too high, which misses, and is no better than guessing one value for all (rev-vdW-DF2 was 50% off, and misses). The worst was four times too high, in a perfect layer that left its fragments no free site, and 3 more layers gave no value. The 10 chances that a precursor reacts at a collision were 4.2 decades off, too high in 8, which misses, and is no better than guessing one value for all (rev-vdW-DF2 was 4.0 decades off, too high in 8, and misses). About half of those references are our estimates from the dose that saturates a face, whereas the calculation is for its best site. The 12 chances that H₂ or CH₄ reacts at a collision with a metal were 1.6 decades off, too high in 12, which passes (rev-vdW-DF2 was 1.0 decades off, too high in 10, and passes). The 43 full layers' densities were 27% off, which misses. On metals the outcome was right for 42 of 43 molecules that react on heating, and 18 of 27 that leave whole, which misses. Another 5 of its slowest cases hadn't ended. No rate was checked for a precursor of Mo, Ru or Hf, on a native oxide, or for any precursor on a layer. The Si₃N₄ slab isn't in its lowest form. The values here count from the slab as it was prepared, unless they say otherwise.", "definitions": "Energies are electronic ones, in eV, with no zero-point term. A binding energy, a top and a reaction energy count from the surface and the molecule apart, and are negative where they lie lower. A reaction's top is its highest saddle, or what stands in for one, and its products may lie higher still. Its barrier is that top above the whole molecule's bound state, as it's given. No barrier was searched between that state and the gas or a path's start, so the desorption barrier is taken as the binding's size. A reaction's values are those of the site where its path was followed, and its product may lie lower at another. A table of the fastest reaction's rates takes each method's own fastest at each temperature. But on a layer each reaction's way in from the gas was followed too, and gives the top where it's the harder step. A layer's loss counts from the intact layer, with any co-reactant apart. It's that of one of the better-held molecules, so a weaker one may go sooner, and the last ones later. A method that has no value for it is given r²SCAN+rVV10's in the fates. Those and the uptakes are a freshly dosed layer's, before any co-reactant. A star marks what is bound to the surface, and ·H a molecule or ligand that has taken up a hydrogen.", "rates": {"about": "Rates are by transition-state theory, from each named method's energies on r²SCAN+rVV10's structures, with a value for each temperature. The spread is the range of the methods' logarithms. rev-vdW-DF2 and optB88-vdW are close kin, so their agreement shows little. Gases are ideal, with their translation, rigid rotation, symmetry number and spin. Calculated vibrations are r²SCAN+rVV10's harmonic ones, of the whole molecule and of the surface's light atoms that it engages. A small imaginary one counts as real, and any under 50 cm⁻¹ is raised to that. Estimated vibrations come from a rule of ours, which turns a gas's rigid motions into soft vibrations and is fitted to calculated ones, so their prefactors are only typical ones. On 919 calculated states, most of them outside that fit, it misses the free energy's thermal part by 12% on average (about 13-fold in a rate at 280 °C), and by far more with bulky ligands, so it's shifted to match a like calculated state where there is one. For a bulky precursor that is bonded or reacting on an insulator's layer, that shift instead comes from fits of ours to how tightly its structure is held, made on about 4,000 calculated states. With each face left out in turn, they miss those states' thermal part by 5% on average (about threefold in a rate at 250 °C). They're less sure in the most crowded states, and at a top that is no saddle. On a conductor's layer the same fits are used, and are less sure, since they were made on insulators. They're corrected there by half of their mean miss on the clean face, for that precursor or else for others. Every site is taken to cover 0.2 nm², to match the calculated one, to ignore its neighbours and to trap each molecule that strikes it while it's empty. Desorption follows from that by detailed balance. “At once” marks a constant over kT/h, about 10¹³ s⁻¹, where this theory fails and no spread is given. A reaction's rate is how fast an unreacted site is converted for good, if that were its only reaction. A product can fall back until its by-product leaves, or until a further step uses it up, which is assumed to take a second. Only the time that a site spends unreacted is counted, so a rate can exceed that step's. A layer's group that leaves as a molecule counts as lost only once it's in the gas. An H atom that splits off an arriving molecule on a metal is assumed not to return. The rate includes the wait for a molecule, so it can't exceed the collisions, and methods that all reach that limit may still differ on the barrier. Tunnelling, other conformers and a weakly bound molecule's free gliding are left out, so the spread isn't the whole error. These are single steps on an ideal face, and not rates of growth.", "celsius": [150, 250, 350], "pressures_Pa": {"precursor": 10, "inhibitor": 100, "co-reactant": 100}}, "surfaces": {"Mo(110)": {"is": "bare Mo(110)", "work_function_eV": {"r²SCAN+rVV10": 4.74}}, "Si₃N₄": {"is": "amorphous Si₃N₄ with 4.3 NH₂ and 4.3 NH per nm²", "note": "This is one patch of 1.2 nm² of one glass, whose sites differ from each other and from other patches'. Its top has tetrahedra that share an edge, which may be unusually reactive.", "its_form_here": "These are the values of another form of the surface, 0.02 eV below the prepared one in r²SCAN+rVV10, to which it relaxed once a molecule was taken off.", "slab's_band_edges_from_the_vacuum_eV": {"r²SCAN+rVV10": {"highest_filled": -4.76, "lowest_empty": -0.85}, "HSE06-D3(BJ)": {"highest_filled": -5.39, "lowest_empty": -0.79}}}}, "precursor_on_the_clean_surfaces": {"Mo(110)": {"cell": "1.12 nm², 64 atoms before the gas, 3×3 k-points and 510 eV", "doubts": ["Some of these results are doubtful; see the notes after them."], "whole_molecule": {"held_by": "4 bonds between its Mo and the face's Mo and 3 bonds between its N and the face's Mo", "shortest_distances_Å": {"its Mo to the face's Mo": 2.58, "its N to the face's Mo": 2.17}, "its_most_stretched_bond": "Mo–N, by 21%", "bader_charge_of_the_bound_molecule_e": -1.09, "binding_energy_eV": {"r²SCAN+rVV10": -4.32, "rev-vdW-DF2": -3.89, "optB88-vdW": -3.87, "spread": "0.45 eV (10%)"}, "vibrations": "calculated", "desorption": {"log10_prefactor_per_second_at_250_C": 22.2, "log10_rate_constant_per_second": {"r²SCAN+rVV10": [-28.9, -19.1, -12.5], "rev-vdW-DF2": [-23.8, -15.0, -9.1], "optB88-vdW": [-23.6, -14.8, -8.9], "spread": [5.3, 4.3, 3.6]}}}, "fastest_reaction_by_r²SCAN+rVV10_at_250_C": {"equation": "Mo(NMe₂)₄ → C₈H₂₃MoN₄* + H*, by C–H scission", "doubts": ["Some of these results are doubtful; see the notes after them."], "sort": "scission of one of its C–H bonds", "lengths_at_its_top_Å": {"C–H, parting": 1.52}, "bader_charge_of_the_gas's_atoms_at_its_end_e": -1.89, "barrier_eV": {"r²SCAN+rVV10": 0.38, "rev-vdW-DF2": 0.35, "optB88-vdW": 0.45, "spread": "0.10 eV (26%)"}, "top_eV": {"r²SCAN+rVV10": -3.94, "rev-vdW-DF2": -3.54, "optB88-vdW": -3.42, "spread": "0.52 eV (13%)"}, "reaction_energy_eV": {"r²SCAN+rVV10": -5.67, "rev-vdW-DF2": -5.12, "optB88-vdW": -4.99, "spread": "0.68 eV (12%)"}, "vibrations": "calculated and estimated", "log10_prefactor_per_second_at_250_C": 13.0, "notes_on_the_results": {"doubts": ["Its reaction energy is that of a lower form of the product, to which no way was calculated."]}}, "log10_rate_of_the_fastest_reaction_per_site_per_second": {"r²SCAN+rVV10": [4.2, 4.1, 4.1], "rev-vdW-DF2": [4.2, 4.1, 4.1], "optB88-vdW": [4.2, 4.1, 4.1], "spread": [0.0, 0.0, 0.0]}, "other_reactions": [{"equation": "Mo(NMe₂)₄ → Mo(NMe₂)₃* + NMe₂*", "doubts": ["Some of these results are doubtful; see the notes after them."], "r²SCAN+rVV10": {"reaction_energy_eV": -5.16}, "notes_on_the_results": {"doubts": ["One of its bonds parts where no saddle was located, so its saddle is that of another stage."]}}], "notes_on_the_results": {"doubts": ["The bound molecule has a bond far longer than in the gas (Mo–N, by 21%), so it's only loosely called whole."]}}, "Si₃N₄": {"cell": "1.16 nm², 105 atoms before the gas, 1×1 k-points and 510 eV", "doubts": ["Some of these results are doubtful; see the notes after them."], "whole_molecule": {"held_by": "no bond or hydrogen bond, going by distances", "shortest_distances_Å": {"its H to the face's H": 2.0}, "bader_charge_of_the_bound_molecule_e": -0.01, "binding_energy_eV": {"r²SCAN+rVV10": -0.83, "rev-vdW-DF2": -0.71, "optB88-vdW": -1.03, "HSE06-D3(BJ)": -0.99, "ωB97M-V": -0.95, "spread": "0.32 eV (39%)"}, "vibrations": "calculated", "desorption": {"log10_prefactor_per_second_at_250_C": 18.6, "log10_rate_constant_per_second": {"r²SCAN+rVV10": [9.9, 11.6, 12.7], "rev-vdW-DF2": [11.4, 12.8, "at once"], "optB88-vdW": [7.5, 9.7, 11.1], "HSE06-D3(BJ)": [8.0, 10.1, 11.4], "ωB97M-V": [8.5, 10.4, 11.7], "spread": [3.9, 3.1, null]}}}, "fastest_reaction_by_r²SCAN+rVV10_at_250_C": {"equation": "N–H* + Mo(NMe₂)₄ → N–Mo(NMe₂)₃* + HNMe₂", "doubts": ["Some of these results are doubtful; see the notes after them."], "sort": "exchange of its NMe₂ with the face's N–H", "lengths_at_its_top_Å": {"N–H, parting": 1.35, "H–N, forming": 1.24, "Mo–N, forming": 2.47}, "barrier_eV": {"r²SCAN+rVV10": 0.71, "rev-vdW-DF2": 0.74, "optB88-vdW": 0.75, "HSE06-D3(BJ)": 0.79, "ωB97M-V": 0.79, "spread": "0.08 eV (11%)"}, "top_eV": {"r²SCAN+rVV10": -0.12, "rev-vdW-DF2": 0.03, "optB88-vdW": -0.28, "HSE06-D3(BJ)": -0.2, "ωB97M-V": -0.16, "spread": "0.31 eV (258%)"}, "reaction_energy_with_the_by_product_in_the_gas_eV": {"r²SCAN+rVV10": -0.39, "rev-vdW-DF2": -0.31, "optB88-vdW": -0.54, "HSE06-D3(BJ)": -0.61, "ωB97M-V": -0.53, "spread": "0.30 eV (77%)"}, "desorption_barrier_of_the_by_product_eV": {"r²SCAN+rVV10": 0.31, "rev-vdW-DF2": -0.13, "optB88-vdW": 0.04, "HSE06-D3(BJ)": 0.13, "ωB97M-V": 0.17, "spread": "0.44 eV (142%)"}, "vibrations": "calculated", "log10_prefactor_per_second_at_250_C": 11.9, "notes_on_the_results": {"doubts": ["The total spin changes on its way, and that crossing wasn't calculated."]}}, "log10_rate_of_the_fastest_reaction_per_site_per_second": {"r²SCAN+rVV10": [-1.3, -1.6, -1.8], "rev-vdW-DF2": [-3.1, -3.0, -3.0], "optB88-vdW": [0.6, -0.1, -0.5], "HSE06-D3(BJ)": [-0.4, -0.9, -1.1], "ωB97M-V": [-0.8, -1.2, -1.4], "spread": [3.7, 2.9, 2.5]}, "other_reactions": [{"equation": "Mo(NMe₂)₄ → MoC₈H₂₄N₄*, with new covalent bonds, with further changes of bonds", "r²SCAN+rVV10": {"reaction_energy_eV": -1.34}, "notes_on_the_results": {"doubts": ["Bonds other than its own changed too, and the energies include that."]}}], "notes_on_the_results": {"doubts": ["D3's coefficients for Mo switch near these structures, by a step of about 0.11 eV for each such atom, so HSE06-D3(BJ)'s values are less sure."]}}}, "inhibitor_on_the_clean_surfaces": {"Mo(110)": {"cell": "1.12 nm², 64 atoms before the gas, 3×3 k-points and 540 eV", "whole_molecule": {"held_by": "2 bonds between its O and the face's Mo and 6 bonds between its C and the face's Mo", "shortest_distances_Å": {"its O to the face's Mo": 2.04, "its C to the face's Mo": 2.22}, "its_most_stretched_bond": "C–O, by 10%", "bader_charge_of_the_bound_molecule_e": -1.25, "binding_energy_eV": {"r²SCAN+rVV10": -2.92, "rev-vdW-DF2": -2.55, "optB88-vdW": -2.43, "spread": "0.49 eV (17%)"}, "vibrations": "calculated", "desorption": {"log10_prefactor_per_second_at_250_C": 20.3, "log10_rate_constant_per_second": {"r²SCAN+rVV10": [-14.8, -8.1, -3.6], "rev-vdW-DF2": [-10.4, -4.5, -0.5], "optB88-vdW": [-9.0, -3.3, 0.4], "spread": [5.8, 4.8, 4.0]}}}, "fastest_reaction_by_r²SCAN+rVV10_at_250_C": {"equation": "Hacac → C₅H₇O₂* + H*, by C–H scission", "doubts": ["Some of these results are doubtful; see the notes after them."], "sort": "scission of one of its C–H bonds", "lengths_at_its_top_Å": {"C–H, parting": 1.49}, "bader_charge_of_the_gas's_atoms_at_its_end_e": -1.76, "barrier_eV": {"r²SCAN+rVV10": 0.21, "rev-vdW-DF2": 0.19, "optB88-vdW": 0.23, "spread": "0.04 eV (19%)"}, "top_eV": {"r²SCAN+rVV10": -2.71, "rev-vdW-DF2": -2.35, "optB88-vdW": -2.2, "spread": "0.51 eV (19%)"}, "vibrations": "calculated", "log10_prefactor_per_second_at_250_C": 13.2, "notes_on_the_results": {"doubts": ["Its reaction energy is that of a lower form of the product, to which no way was calculated."]}}, "log10_rate_of_the_fastest_reaction_per_site_per_second": {"r²SCAN+rVV10": [5.4, 5.4, 5.3], "rev-vdW-DF2": [5.4, 5.4, 5.3], "optB88-vdW": [5.4, 5.4, 5.3], "spread": [0.0, 0.0, 0.0]}, "other_reactions": [{"equation": "Hacac → acac* + H*, by O–H scission"}]}, "Si₃N₄": {"cell": "1.16 nm², 105 atoms before the gas, 1×1 k-points and 540 eV", "whole_molecule": {"held_by": "2 hydrogen bonds between its O and the face's H", "shortest_distances_Å": {"its O to the face's H": 2.11}, "bader_charge_of_the_bound_molecule_e": 0.0, "binding_energy_eV": {"r²SCAN+rVV10": -0.72, "rev-vdW-DF2": -0.67, "optB88-vdW": -0.85, "HSE06-D3(BJ)": -0.76, "ωB97M-V": -0.76, "spread": "0.18 eV (25%)"}, "vibrations": "calculated", "desorption": {"log10_prefactor_per_second_at_250_C": 17.4, "log10_rate_constant_per_second": {"r²SCAN+rVV10": [10.2, 11.6, 12.5], "rev-vdW-DF2": [10.8, 12.0, 12.9], "optB88-vdW": [8.6, 10.3, 11.4], "HSE06-D3(BJ)": [9.7, 11.2, 12.2], "ωB97M-V": [9.6, 11.1, 12.1], "spread": [2.2, 1.7, 1.5]}}}, "fastest_reaction_by_r²SCAN+rVV10_at_250_C": {"equation": "NH₂* + Hacac → acac* + NH₃ (one of its paths)", "doubts": ["Its top is the highest structure on the lowest way through all that DFT's search calculated, and may be no true saddle.", "Some of these results are doubtful; see the notes after them."], "sort": "condensation of its O–H with the face's N–H group", "lengths_at_its_top_Å": {"O–H, parting": 1.83, "H–N, forming": 1.02, "Si–O, forming": 1.73}, "barrier_eV": {"r²SCAN+rVV10": 1.0, "rev-vdW-DF2": 1.08, "optB88-vdW": 1.03, "HSE06-D3(BJ)": 1.06, "ωB97M-V": 0.92, "spread": "0.16 eV (16%)"}, "top_eV": {"r²SCAN+rVV10": 0.28, "rev-vdW-DF2": 0.41, "optB88-vdW": 0.19, "HSE06-D3(BJ)": 0.3, "ωB97M-V": 0.15, "spread": "0.26 eV (93%)"}, "reaction_energy_with_the_by_product_in_the_gas_eV": {"r²SCAN+rVV10": -0.43, "rev-vdW-DF2": -0.37, "optB88-vdW": -0.56, "HSE06-D3(BJ)": -0.5, "ωB97M-V": -0.58, "spread": "0.21 eV (49%)"}, "vibrations": "calculated", "log10_prefactor_per_second_at_250_C": 11.9, "notes_on_the_results": {"doubts": ["An approximate top stands in for its transition state, so its rate is rough."]}}, "log10_rate_of_the_fastest_reaction_per_site_per_second": {"r²SCAN+rVV10": [-5.2, -4.3, -3.7], "rev-vdW-DF2": [-6.7, -5.5, -4.7], "optB88-vdW": [-4.1, -3.4, -2.9], "HSE06-D3(BJ)": [-5.5, -4.5, -3.8], "ωB97M-V": [-3.7, -3.1, -2.6], "spread": [3.0, 2.4, 2.1]}, "other_reactions": [{"equation": "Hacac → acac* + H*, by O–H scission, opening one of the face's Si–N bonds", "notes_on_the_results": {"doubts": ["At 250 °C its product mostly falls back."]}}, {"equation": "NH₂* + Hacac → acac* + NH₃ (one of its paths)", "r²SCAN+rVV10": {"reaction_energy_with_the_by_product_in_the_gas_eV": -0.04, "the_same_with_the_product_settled_to_a_lower_form_which_the_rates_do_not_use_eV": -0.2}}]}}, "inhibitor_layers": {"Mo(110)": {"form": "a layer of C₅H₇O₂ from Hacac, held by C–Mo and O–Mo bonds (Hacac → C₅H₇O₂* + ½ H₂)", "height_Å": 4.3, "bonds_to_the_face": {"C–Mo": {"for_each_molecule": 4.0, "mean_Å": 2.37}, "O–Mo": {"for_each_molecule": 4.6, "mean_Å": 2.19}}, "share_of_the_face_hidden_from_above": 0.97, "widest_opening_from_above_Å": 0.9, "widest_opening_with_one_missing_Å": 2.8, "energy_of_adding_the_first_eV": {"r²SCAN+rVV10": -3.29, "rev-vdW-DF2": -3.01, "optB88-vdW": -2.99, "spread": "0.30 eV (9%)"}, "loss_by_H₂": {"equation": "C₅H₇O₂* + H₂ → Hacac + H*", "doubts": ["Some of these results are doubtful; see the notes after them."], "reaction_energy_with_the_by_product_in_the_gas_eV": {"r²SCAN+rVV10": 1.3, "rev-vdW-DF2": 1.06, "optB88-vdW": 1.21, "spread": "0.24 eV (18%)"}, "vibrations": "calculated", "log10_rate_per_molecule_per_second": {"r²SCAN+rVV10": [-5.8, -3.1, -1.9], "rev-vdW-DF2": [-5.5, -3.8, -2.6], "optB88-vdW": [-6.2, -4.4, -3.1], "spread": [0.7, 1.3, 1.2]}, "notes_on_the_results": {"doubts": ["The layer is crowded, in that its weakest molecule gains 2.1 eV less than a lone one in r²SCAN+rVV10. Any one molecule's loss can relieve that, so a fast loss may only thin the layer."]}}}, "Si₃N₄": {"form": "a layer of C₅H₇O₂ from Hacac, held by O–Si bonds, in place of some of the face's NH₂ (Hacac + NH₂* → C₅H₇O₂* + NH₃)", "molecules_in_the_cell": 4, "molecules_per_nm2": 3.4, "height_Å": 4.0, "bonds_to_the_face": {"O–Si": {"for_each_molecule": 1.0, "mean_Å": 1.68}}, "hydrogen_bonds": {"the face's N–H to its O": {"for_each_molecule": 1.0, "mean_Å": 2.02}}, "share_of_the_face_hidden_from_above": 0.93, "widest_opening_from_above_Å": 1.2, "widest_opening_with_one_missing_Å": 3.9, "face's_protons_left_in_the_cell": {"N–H": 7}, "energy_of_adding_the_first_eV": {"r²SCAN+rVV10": -0.43, "rev-vdW-DF2": -0.37, "optB88-vdW": -0.56, "HSE06-D3(BJ)": -0.5, "ωB97M-V": -0.58, "spread": "0.21 eV (49%)"}, "notes_on_the_results": {"doubts": ["By r²SCAN+rVV10 this form wouldn't be taken up in 100 s at 100 Pa and then stay for a second, between 100 and 300 °C, so the layer may not form."]}}}, "precursor_on_a_full_layer": {"Mo(110)": {"cell": "1.54 nm², with 158 atoms in the slab and its layer, 2×2 k-points and a cutoff of 540 eV", "whole_molecule": {"held_by": "no bond or hydrogen bond, going by distances", "shortest_distances_Å": {"its H to an inhibitor's H": 2.19}, "height_of_its_Mo_above_the_undisturbed_layer's_highest_heavy_atom_Å": 3.5, "bader_charge_of_the_bound_molecule_e": 0.15, "binding_energy_eV": {"r²SCAN+rVV10": -0.73, "rev-vdW-DF2": -0.62, "optB88-vdW": -0.89, "spread": "0.27 eV (37%)"}, "vibrations": "estimated", "desorption": {"log10_prefactor_per_second_at_250_C": 18.6, "log10_rate_constant_per_second": {"r²SCAN+rVV10": [11.3, 12.7, "at once"], "rev-vdW-DF2": [12.6, "at once", "at once"], "optB88-vdW": [9.3, 11.1, 12.3], "spread": [3.3, null, null]}}}, "fastest_reaction_by_r²SCAN+rVV10_at_250_C": {"equation": "Mo(NMe₂)₄ → C₈H₂₃MoN₄* + H*, by C–H scission", "doubts": ["Some of these results are doubtful; see the notes after them."], "sort": "scission of one of its C–H bonds", "lengths_at_its_top_Å": {"C–H, parting": 1.78}, "barrier_eV": {"r²SCAN+rVV10": 2.28, "rev-vdW-DF2": 2.26, "optB88-vdW": 2.24, "spread": "0.04 eV (2%)"}, "top_eV": {"r²SCAN+rVV10": 1.56, "rev-vdW-DF2": 1.65, "optB88-vdW": 1.34, "spread": "0.31 eV (20%)"}, "reaction_energy_eV": {"r²SCAN+rVV10": 0.16, "rev-vdW-DF2": 0.31, "optB88-vdW": 0.09, "spread": "0.22 eV (138%)"}, "vibrations": "estimated", "log10_prefactor_per_second_at_250_C": 12.2, "notes_on_the_results": {"doubts": ["Its saddle wasn't followed down to the reactants and the products.", "Its product has a MoC₈H₂₃N₄ with no bond to the face or the layer. Whether that would stay wasn't calculated."]}}, "log10_rate_of_the_fastest_reaction_per_site_per_second": {"r²SCAN+rVV10": [-20.0, -16.6, -14.4], "rev-vdW-DF2": [-21.0, -17.5, -15.1], "optB88-vdW": [-17.4, -14.6, -12.6], "spread": [3.6, 2.9, 2.5]}}, "Si₃N₄": "It isn't given here, since this layer isn't shown to stay at any of these temperatures, by any of the methods."}, "precursor_on_a_layer_with_one_molecule_missing": {"Mo(110)": {"cell": "1.54 nm², with 144 atoms in the slab and its layer, 2×2 k-points and a cutoff of 540 eV", "whole_molecule": {"held_by": "no bond or hydrogen bond, going by distances", "shortest_distances_Å": {"its H to the face's Mo": 3.12}, "height_of_its_Mo_above_the_undisturbed_layer's_highest_heavy_atom_Å": 3.1, "bader_charge_of_the_bound_molecule_e": 0.26, "binding_energy_eV": {"r²SCAN+rVV10": -0.92, "rev-vdW-DF2": -0.83, "optB88-vdW": -1.13, "spread": "0.30 eV (33%)"}, "vibrations": "estimated", "desorption": {"log10_prefactor_per_second_at_250_C": 18.6, "log10_rate_constant_per_second": {"r²SCAN+rVV10": [9.0, 10.9, 12.1], "rev-vdW-DF2": [10.1, 11.8, 12.8], "optB88-vdW": [6.5, 8.9, 10.4], "spread": [3.6, 2.9, 2.4]}}}, "fastest_reaction_by_r²SCAN+rVV10_at_250_C": {"equation": "Mo(NMe₂)₄ → C₈H₂₃MoN₄* + H*, by C–H scission", "doubts": ["Some of these results are doubtful; see the notes after them."], "sort": "scission of one of its C–H bonds", "lengths_at_its_top_Å": {"C–H, parting": 1.74}, "barrier_eV": {"r²SCAN+rVV10": 0.98, "rev-vdW-DF2": 0.99, "optB88-vdW": 1.04, "spread": "0.06 eV (6%)"}, "top_eV": {"r²SCAN+rVV10": 0.06, "rev-vdW-DF2": 0.16, "optB88-vdW": -0.09, "spread": "0.25 eV"}, "reaction_energy_eV": {"r²SCAN+rVV10": -1.07, "rev-vdW-DF2": -0.78, "optB88-vdW": -0.98, "spread": "0.29 eV (27%)"}, "vibrations": "estimated", "log10_prefactor_per_second_at_250_C": 12.9, "notes_on_the_results": {"doubts": ["By r²SCAN+rVV10 at 250 °C its H could return within a second, so its rate holds only if that H is carried off.", "Its saddle wasn't followed down to the reactants and the products."]}}, "log10_rate_of_the_fastest_reaction_per_site_per_second": {"r²SCAN+rVV10": [-1.5, -1.6, -1.6], "rev-vdW-DF2": [-2.7, -2.6, -2.4], "optB88-vdW": [0.2, -0.2, -0.4], "spread": [2.9, 2.4, 2.0]}, "other_reactions": [{"equation": "[C₅H₇O₂]* + Mo(NMe₂)₄ → NMe₂* + [C₅H₇O₂]Mo(NMe₂)₃*, where the inhibitor's group is in square brackets", "doubts": ["Some of these results are doubtful; see the notes after them."], "notes_on_the_results": {"doubts": ["At 250 °C its product mostly falls back.", "Its saddle wasn't followed down to the reactants and the products.", "The search met a form of the layer that lies 0.16 eV below the one that it was given, and its energies count from that."]}}]}, "Si₃N₄": "It isn't given here, since this layer isn't shown to stay at any of these temperatures, by any of the methods."}, "comparison": {"about": "These are calculated steps on ideal slabs, and no forecast of whether or where a film grows, even where the methods agree. A rule that we built on such steps called 22 of 50 published cases of selective deposition rightly (44%), where always saying “no selectivity” gets 25. What follows comes from the same states as the rates above. The precursor's uptake is how often an empty site gains it for at least a second. Where the bound molecule stays that long, every collision is assumed to count, less any that a calculated saddle before that state turns back. Otherwise it's the collisions times the chance of its likeliest reaction that leaves its central atom there. It has a range where a product can fall back or carry that atom off, or where the whole molecule, if it ignored its neighbours, would fill most sites but leaves within a second, as the further step that uses that state up takes a second or no time. Where r²SCAN+rVV10 has a by-product leave within that second, its calculated exit is the further step, and gives no range. By our own criterion the inhibitor stays where a lone molecule takes the layer's form within 100 s at 100 Pa, and then can't return to the gas within a second. A form that loses an H to a metal, or an acidic one to a bare metallic nitride's N or a metal's adsorbed O (whose hop to the metal is assumed), stays instead unless it's over 0.2 eV uphill in free energy, with that H adsorbed or gone as H₂ at 0.1 Pa, and always where we lack the H's energy. The layer is then taken to be complete, unless heat removes one of its molecules, or takes one over the top of a scission on a metal (other than a β hydrogen's), within a second, which may only thin it, and the precursor then has no rate. Nor has it where a form that wouldn't last crosses such a top, or loses one of two fragments other than H, sooner than it returns to the gas. Otherwise, where no form stays the surface is taken to be clean, though a few molecules may still break there, and where only another form does, whose layer wasn't calculated, the precursor has no rate. A layer is full by our own cut-off on what a further molecule gains, and a missing molecule's site is as it was before the inhibitor came. Further bonds, cross-links and reactions of a molecule's leftover ligands are left out, and only a few sorts of loss were searched. A form that has given off a by-product is assumed not to return, though on a hydroxylated oxide it might, by taking a neighbouring OH's proton.", "the_inhibitor's_fate": {"Mo(110)": {"note": "These leave out its decomposition, which has no calculated rate.", "r²SCAN+rVV10": ["stays unless it decomposes", "stays unless it decomposes", "stays unless it decomposes"], "rev-vdW-DF2": ["stays unless it decomposes", "stays unless it decomposes", "stays unless it decomposes"], "optB88-vdW": ["stays unless it decomposes", "stays unless it decomposes", "stays unless it decomposes"]}, "Si₃N₄": {"r²SCAN+rVV10": ["reacts too slowly to stay", "reacts too slowly to stay", "reacts too slowly to stay"], "rev-vdW-DF2": ["reacts too slowly to stay", "reacts too slowly to stay", "reacts too slowly to stay"], "optB88-vdW": ["reacts too slowly to stay", "reacts too slowly to stay", "reacts too slowly to stay"], "HSE06-D3(BJ)": ["reacts too slowly to stay", "reacts too slowly to stay", "reacts too slowly to stay"], "ωB97M-V": ["reacts too slowly to stay", "reacts too slowly to stay", "reacts too slowly to stay"]}}, "log10_of_the_precursor's_uptake_on_Mo(110)_over_that_on_Si₃N₄": {"without the inhibitor": {"r²SCAN+rVV10": [5.5, 5.7, 5.9], "rev-vdW-DF2": [7.3, 7.2, 7.1], "optB88-vdW": [3.6, 4.2, 4.6], "spread": [3.7, 3.0, 2.5]}}, "at_250_C": {"the inhibitor": "By r²SCAN+rVV10, on Mo(110) the inhibitor stays unless it decomposes, and on Si₃N₄ it reacts too slowly to stay. On Mo(110) the layer's form comes from scission of its O–H bond, but a lone molecule mostly reacts by scission of one of its C–H bonds, from which no way to that form was calculated. On Mo(110) no rate is given for the layer's loss by heat. On Si₃N₄ the inhibitor would react in about 10^4.3 s, so a longer dose or a slightly lower barrier would leave some of it. On Si₃N₄ the inhibitor's own barrier is rough, as its top is no saddle. The film's own surface is like Mo(110), so in this model further doses of the inhibitor would fare on the film as they do there.", "without the inhibitor": "By r²SCAN+rVV10, on Mo(110) the precursor binds by 4.3 eV and stays, and is assumed to be taken up at every collision, which is an upper limit, as any barrier on its way in is left out. On Mo(110) its bound state already has a bond far longer than in the gas, and so is partly reacted. On Si₃N₄ the precursor is taken up by reacting (N–H* + Mo(NMe₂)₄ → N–Mo(NMe₂)₃* + HNMe₂), at about 10^-2 s⁻¹. Its calculated uptake is at least tenfold faster on Mo(110) by all 3 methods."}}, "run_times": {"about": "Measured hours of all the calculations that this pair draws on, most of which other records share. A card is a GPU.", "programs": ["dft", "dft", "PET-MAD-S 1.6.0", "simple-dftd3 1.7"], "r²SCAN+rVV10": {"core_hours": 1680.37}, "rev-vdW-DF2": {"core_hours": 226.7}, "optB88-vdW": {"core_hours": 236.88}, "HSE06-D3(BJ)": {"core_hours": 2.23, "card_hours": 0.17}, "ωB97M-V": {"core_hours": 8.25, "card_hours": 0.33}, "searches, and other runs": {"core_hours": 485.52, "card_hours": 0.25}}}